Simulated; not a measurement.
{"film": "RuAl", "face": "RuAl(100)", "precursor": "Ru(EtCp)2", "co_reactants": ["AlH3(N(CH3)3)"], "abbreviations": {"EtCpH": "1-ethylcyclopentadiene, C7H10", "EtCp": "ethylcyclopentadienyl, C7H9"}, "about": "A calculated cycle of thermal atomic layer deposition (ALD), in growth on one face of the film itself, so it says nothing of nucleation on another material. Its values are calculated, and use a measurement only where they say so. The precursor and the process may never have been tried, and volatility wasn't calculated. * marks an adsorbed species, (g) a gas and (s) a solid. Formulas show which atoms are joined, and no multiple bonds.", "caveat": "In rev-vdW-DF2's tests of this slab with Cl, CO and an adatom, a finer k-mesh than the energies' moved an energy of adsorption by up to 0.02 eV (0.9%), a wider cell (where the site was the same) by 0.02 eV (0.9%), and more held layers by 0.02 eV (1.2%), where the percentages are of those energies' mean size.", "series": ["Thermal ALD on RuAl(100) with AlH3(N(CH3)3), in which the metal's precursor changes", "Thermal ALD on RuAl(100) from Ru(EtCp)2, in which the co-reactant changes", "Thermal ALD from Ru(EtCp)2 and AlH3(N(CH3)3), in which the film or its face changes"], "conditions": "Ru(EtCp)2 at 10 Pa for 2 s, then AlH3(N(CH3)3) at 100 Pa for 10 s, each followed by 5 s in vacuum.", "method": {"slab": "The slab was cut from the crystal at rev-vdW-DF2's lattice (a = 2.993 Å), and is 8.8 Å thick, with its lowest 57% of atoms held and Al outermost. In rev-vdW-DF2 it had the lowest surface energy of 8 endings of 5 low-index faces that aren't polar, each in its smallest cell, at chemical potentials midway between those of the film's equilibria with its two neighbouring solids.", "dft": "Plane-wave PAW DFT in our DFT code. Each adsorbed fragment and each step was calculated alone on a slab about 11 to 14 Å wide. Learned potentials proposed poses and paths, and rev-vdW-DF2 gave the structures and the adsorbates' harmonic vibrations. r²SCAN+rVV10, optB88-vdW and RPBE are single points on those. optB88-vdW is close kin to rev-vdW-DF2, so their agreement shows little. RPBE has no dispersion, and can leave a molecule unbound on those structures, which acts as a false barrier to its landing, so its kinetics means little for bulky precursors.", "network": "The steps were listed by rule: the loss of each ligand, the scissions of small fragments, chosen transfers of H and of ligands, and the ways to volatile products. A step outside that list may be faster. A metal complex or silane that any of our cycles doses is taken only in the pose in which it lands, even where a step makes it on the face. Some have a form that is lower by 0.2 to about 2 eV, so such a step can be far too slow. A larger ligand breaks down only by the one or two routes that a rough search with the learned potential PET-MAD found easiest, and takes H in one order. That choice matters: for one Ru precursor, adding other cycles' carbon fragments cut the growth 7 to 600 times, and the precursor's own deposition thousands of times. The co-reactant by itself runs on all this cycle's steps, which depend on the precursor's ligands, so its own deposit, and whether growth counts as self-limited, can differ greatly between cycles on one face.", "rates": "Harmonic transition-state theory, on the adsorbates' own modes less a saddle's lowest, with those under 50 cm⁻¹ raised to that, and ideal gases with their full entropy. There's no tunnelling, and equivalent paths count once. Diffusion and a molecule's landing in its adsorbed state are assumed to have no barrier. An atom joins or leaves a solid, with no barrier, as a bare adatom. On a flat face a lone one usually lies well above the solid, so the last ligand may leave more easily at a real step or island. A metal atom can also do so with one of the face's O, as at a kink, and in a further run with one halogen. Either can give etching, which may or may not be real. Where DFT's layers of a compound film's own elements, or of Al or Zn, gather into islands, atoms also pass straight between those and the solids, which can speed etching as well as growth, though a step's values are a lone adatom's. Other atoms first have to leave theirs.", "simulation": "Our own mean-field rate equations, with 15 sites a nm² and nothing fitted to measurements, ran from the clean face for up to 100 cycles. Residues can go on building up for thousands, so even a growth that isn't marked as still changing may later fall, or stop. By-products never return, one with a metal, Si or B but no C or H leaves no faster than its vapour pressure in that functional allows (where it isn't also a reactant, and the calculated solids and 100 Pa of O2 can make it up; RPBE's is often many powers of ten above the others', and can give false etching), and the face keeps its structure. In a cycle, residues stay on top and block the face, and a solid that their chemical potentials favour is only noted. The precursor was also run by itself, on the steps that all its cycles on this face share, and once more with its metal's carbides, nitrides, oxides and phosphides free to grow and one atomic layer of the film within reach. Any carbon of its own can also become graphite, with no barrier, in a third such run, and in no other. In those three its own O, and its N except on a nitride, are crowded as its other fragments are. No other solid has a surface of its own, so the model can miss the growth of an oxide that ends a real window. The cycles ended sooner only where they repeated exactly, or were very slow to integrate. Any others are marked as still changing if their deposit varied by over 5% plus 0.005 atoms a nm² in the last 30, unless they swing. A swing's mean can depend on the time steps. The metal and each calculated compound of the film's two elements can grow, with no barrier to nucleation or to mixing, though a bare metal atom reaches a compound only through its pure solid, and one atomic layer of the earlier film can react in each cycle, or in the whole of a reactant's run by itself. Many windows rest on that depth. Bare foreign adatoms that are under 1e-20 a site name no solid, unless the face also holds islands of them, or bare carbon chains.", "crowding": "A fragment's binding weakens as in DFT's layers of it, or of one with the same two or more atoms other than H, and steeply beyond the densest, which a small cell can make too sharp for a large ligand. Any other, and NH3, is raised by the layer's spreading pressure times its van der Waals footprint, and if it's volatile by at most its binding. Any attraction in DFT's layers is left out, unless single atoms gather into islands. A gas with a calculated vapour pressure counts as volatile above 1e-4 Pa, a sharp switch that can itself start or stop the growth. Only this cycle's own layers lend their curves, so another cycle on this face may crowd the same fragment differently. A molecule that may lie on top of the layer takes almost no room, so one that evaporates slowly can pile up past a layer. A metal complex's saddle is raised as its reactants are, and any other by the mean of its two sides. There are no hydrogen bonds between unlike species, so NH3 and H2O are hindered too much. In 5678 of our rev-vdW-DF2 calculations of a fragment or a saddle in a layer of another, made after this rule was chosen, the mean rise was 0.52 eV, and 0.80 eV by this rule, whose mean error was 0.50 eV (77% of the rises' mean size). 40% of those layers were of O, CO, Cl or F, and 75% on pure metals. A full layer can jam, since a step's products need their whole size in it, which can give a false lack of growth. Growth can be very sensitive to those sizes: making one residue 7% smaller cut one cycle's a hundredfold, and giving fragments that differ only in H their own sizes, in place of one, moved some onsets by over 200 K, in several functionals alike. The model also assumes that H crowds only H, that bare metal atoms crowd only each other, that a co-reactant's own O, N, halogen, Si, B, Al or Zn species crowd only each other (but for O beside a halide or oxide precursor), and that all the rest crowd each other. In DFT's layers those groups do crowd each other. The assumption stands in for a real layer's defects and for reactions on top of it, so the groups' amounts can add up to more than a real face holds. One further run has a single group. Where a layer was calculated in two cells, and its lone fragment binds more strongly in the wider one than in the narrower, that gain is left out, as is any smaller repulsion. Once off its Al, the alane's amine is crowded with the precursor's residues, on its own layer's curve, but is raised by at most its binding."}, "checks_against_measurements": ["This model missed our pass mark against published processes (70% of each outcome right, and temperatures within 50 K, better than guessing their median and 75% in order). So did an earlier version, whose cases guided its changes. It ran at its own doses, on flat faces, and is fitted to no case, but wasn't built blind to any. Growth counted, self-limited or not, at any temperature that the paper tried, unless one foreign solid stayed favoured. The figures are rev-vdW-DF2's. Its new cases are too few for a pass. Of 6 processes that grew the metal, it grew it in 3, but all of those are just old cases with one more dose. In 6 that grew an oxide or a nitride, it grew no metal, but nothing else either. For 7 precursors, its temperatures of decomposition were a mean 219 K from the published ones (42% of the absolute temperature; +162 K with its sign), or 120 K (23%; +40 K) if their carbon can become graphite, against 85 K for guessing their median. Many of the published ones are only upper bounds, and one is disputed. On the old cases, which are no test of the changes, it grew the metal in 19 of the 24 that did (RPBE in 4, and rev-vdW-DF2 in 2 if every adsorbate crowds every other), and wrongly in 3 of the 11 that didn't. It was off by 78 K (16%; +58 K) in 18 lowest reported temperatures of growth, against 47 K for guessing, and by 267 K (50%; +255 K) in 8 of decomposition, or 126 K (24%; +37 K) with graphite, against 86 K. Temperatures outside 50 to 650 °C count as those ends, and without graphite 9 of the 15 precursors didn't decompose below 650 °C. Most of the processes that grew the metal burn the ligands of Ru, Rh or Ir, and none confirms the model's growth from a chloride, or of a silicide or an aluminide.", "Against the tabulated enthalpies of 26 whole reactions of 12 precursors (halides, carbonyls and RuO₄), for each molecule of precursor, the mean absolute error was 1.57 eV (47% of the mean size) in rev-vdW-DF2, 1.59 (47%) in r²SCAN+rVV10, 1.94 (57%) in optB88-vdW and 1.76 (52%) in RPBE. Every one was too far uphill in every method, so the methods' spread doesn't show this error. VASP repeated three of them in all but RPBE, and was a further 0.05 to 0.36 eV uphill (2% to 13% of the error). In rev-vdW-DF2, 93 differences between them of over 0.3 eV (5.1 on average) were 15% off, and 95% had the right sign. So rev-vdW-DF2 missed our pass mark (0.5 eV and 15%). For 3 that burn two precursors' ligands, the mean absolute error was 5.53 eV (8.9% of the mean size) in rev-vdW-DF2, 4.46 (7.1%) in r²SCAN+rVV10, 5.67 (9.1%) in optB88-vdW and 4.88 (7.8%) in RPBE. So rev-vdW-DF2 missed our pass mark (the same).", "Against 15 barriers of small molecules on Ru, Rh, Ir and NiAl, derived from measurements (three are those of functionals that match molecular beams, one of them RPBE), the mean absolute error was 0.41 eV (46% of the mean size) in rev-vdW-DF2, 0.50 (55%) in r²SCAN+rVV10, 0.35 (39%) in optB88-vdW and 0.16 (18%) in RPBE. On average rev-vdW-DF2 put the 7 from the gas 0.56 eV (77%) too low, the 5 splittings on the surface 0.29 eV (31%) too low and the 3 recombinations 0.28 eV (22%) too high. In rev-vdW-DF2, 29 differences between them of over 0.2 eV (0.87 on average) were 58% off, and 86% had the right sign. So rev-vdW-DF2 missed our pass mark (0.2 eV and 25%, with differences under 50% off and 85% right in sign). RPBE met it. Trends between faces are barely tested. No measured case had a halogen, a precursor or a large ligand, or was on Mo or a silicide.", "Against 9 binding energies of H, O and small molecules on Ru, Rh and Ir, derived from measurements, the mean absolute error was 0.33 eV (29% of the mean size) in rev-vdW-DF2, 0.49 (43%) in r²SCAN+rVV10, 0.33 (29%) in optB88-vdW and 0.29 (25%) in RPBE. In rev-vdW-DF2, all of them were too strong. RPBE's error is mostly that of NH₃ and two alkanes, which it binds too weakly or not at all. In rev-vdW-DF2, 7 differences between them of over 0.2 eV (0.61 on average) were 25% off, and 100% had the right sign. So rev-vdW-DF2 missed our pass mark (0.2 eV and 25%, with differences under 50% off and 85% right in sign). Trends between faces are barely tested. No measured case had a halogen, a precursor or a large ligand, or was on Mo or a compound."], "this_network": {"fragments": 79, "steps": {"with a saddle": 109, "with no saddle on their lowest proposed path": 2, "with an estimated top": 2, "left out for want of a value": 1}, "layers": 15, "left_out": ["Ru(EtCp)2* → Ru(EtCp)* + (EtCp)*"]}, "how_steps_are_given": "Each functional's list is the reaction energy and the barrier (electronic, in eV), and log10 of the rate constant per second at 200, 300 and 400 °C. All are for the bare face, and count from reactants that lie apart, so crowding changes them. A rate is the constant times each reactant's coverage, and a landing's is for one site at its dose's pressure. The bonds and the prefactor are rev-vdW-DF2's, and the prefactor goes with the electronic barrier at 300 °C. The lists of fastest steps rank only scissions, chosen transfers and desorption, and not additions or most other reverse steps, which may be faster.", "cycle": {"simulation": "rev-vdW-DF2's at 400 °C", "outcome": "the cycles deposit an excess of the co-reactant's metal, with solid Al4C3 favoured; the co-reactant by itself, from the clean face, goes on depositing its own metal", "route": "A closed route for one unit of film, which doesn't run at any useful rate. It's pieced together from the commonest steps in any of that simulation's cycles, with a preference for taking up a co-reactant and for ordinary by-products.", "net": {"reaction": "Ru(EtCp)2(g) + AlH3(N(CH3)3)(g) → RuAl(s) + 23/18 EtCpH(g) + 1/18 N(CH3)3(g) + 17/18 CH3NCH2(g) + 3 C2H4(g)", "electronic energy, and free energy at 200, 300 and 400 °C with each gas at 1 bar, in eV": {"rev-vdW-DF2": [1.24, -1.57, -2.14, -2.7], "r²SCAN+rVV10": [1.39, -1.43, -1.99, -2.56], "optB88-vdW": [1.22, -1.59, -2.16, -2.72], "RPBE": [0.11, -2.7, -3.27, -3.83]}, "agreement": "The functionals agree on the sign at 300 °C, where they differ by up to 1.28 eV, or 54% of its mean size.", "by_other_methods": {"about": "Enthalpy at 298 K, partly from measurement. The gases and the solid's free atoms are in each method, in Gaussians, with rev-vdW-DF2's vibrations. The atoms condense by their elements' measured enthalpies of sublimation (CRC Handbook, 2000), and a compound forms from its elements in rev-vdW-DF2. It has no spin–orbit coupling, whose lowering of a heavy atom would put deposition further downhill. No rate or simulation uses it. Against the tabulated enthalpies of 12 reductions of gaseous halides and oxides by H₂, the mean absolute error was 0.46 eV (20% of the mean size) in ωB97M-V, 0.55 (23%) in ωB97M(2) and 0.35 (15%) in CCSD(T). So ωB97M-V missed our pass mark (0.5 eV and 15%). On the 26 reactions by which the slabs' methods were checked, the mean absolute error was 0.72 eV (21% of the mean size) in ωB97M-V, 0.85 (25%) in ωB97M(2) and 0.32 (9.4%) in CCSD(T). On the 3 that burn ligands, the mean absolute error was 1.68 eV (2.7% of the mean size) in ωB97M-V, 1.68 (2.7%) in ωB97M(2) and 0.32 (2.1%) in CCSD(T) (on the 1 that gave a value). No scored case had Rh or Ir.", "enthalpy_at_25_°C_eV": {"CCSD(T)": 1.52, "ωB97M-V": 1.28, "ωB97M(2)": 2.1}}}, "doses": [{"dose": "Ru(EtCp)2", "sum": "Al(s) + Ru(EtCp)2(g) + C2* → RuAl(s) + 2 cyclo[CCCHCHCH]* + 3 C2H4(g)", "steps": [{"step": "Ru(EtCp)2(g) → Ru(EtCp)2*", "rev-vdW-DF2": [-0.75, 0.0, 3.7, 3.6, 3.6], "r²SCAN+rVV10": [-0.79, 0.0, 3.7, 3.6, 3.6], "optB88-vdW": [-0.88, 0.0, 3.7, 3.6, 3.6], "RPBE": [0.29, 0.29, -4.5, -3.7, -3.2]}, {"step": "Ru(EtCp)2* → Ru(cyclo[C(CHCH3)CHCHCHCH])(EtCp)* + H*", "rev-vdW-DF2": [-0.96, 1.18, 1.5, 3.5, 4.8], "r²SCAN+rVV10": [-0.6, 1.23, 1.1, 3.1, 4.5], "optB88-vdW": [-1.05, 1.27, 0.6, 2.7, 4.2], "RPBE": [-0.08, 1.53, -2.2, 0.4, 2.2], "bonds_at_the_saddle": "C–H 1.54 Å", "log10_prefactor": 13.9}, {"step": "Ru(cyclo[C(CHCH3)CHCHCHCH])(EtCp)* → Ru(EtCp)* + cyclo[C(CHCH3)CHCHCHCH]*", "rev-vdW-DF2": [-1.21, 0.12, 11.4, 11.6, 11.7], "r²SCAN+rVV10": [-1.1, 0.21, 10.4, 10.8, 11.1], "optB88-vdW": [-1.26, 0.08, 11.8, 11.9, 12.0], "RPBE": [-1.49, 0.02, 12.4, 12.4, 12.5], "bonds_at_the_saddle": "Ru–C 3.07 Å", "log10_prefactor": 12.6}, {"step": "Ru(EtCp)* → Ru(cyclo[C(CHCH3)CHCHCHCH])* + H*", "rev-vdW-DF2": [0.64, 1.23, 1.4, 3.4, 4.8], "r²SCAN+rVV10": [0.91, 1.41, -0.5, 1.8, 3.5], "optB88-vdW": [0.56, 1.18, 1.9, 3.8, 5.2], "RPBE": [0.78, 1.3, 0.6, 2.8, 4.3], "bonds_at_the_saddle": "C–H 1.89 Å", "log10_prefactor": 14.2}, {"step": "Ru(cyclo[C(CHCH3)CHCHCHCH])* → Ru* + cyclo[C(CHCH3)CHCHCHCH]*", "note": "Its top is the highest of several saddles.", "rev-vdW-DF2": [0.58, 1.15, 1.3, 3.4, 4.8], "r²SCAN+rVV10": [0.78, 1.31, -0.4, 2.0, 3.7], "optB88-vdW": [0.46, 1.05, 2.4, 4.3, 5.6], "RPBE": [0.53, 1.2, 0.8, 2.9, 4.5], "bonds_at_the_saddle": "Ru–C 2.34 Å", "log10_prefactor": 13.5}, {"step": "cyclo[C(CHCH3)CHCHCHCH]* → cyclo[C(CHCH2)CHCHCHCH]* + H*", "times": "2", "rev-vdW-DF2": [0.49, 1.31, 0.6, 2.8, 4.4], "r²SCAN+rVV10": [0.76, 1.45, -0.8, 1.6, 3.4], "optB88-vdW": [0.41, 1.27, 1.0, 3.2, 4.7], "RPBE": [0.48, 1.29, 0.9, 3.0, 4.6], "bonds_at_the_saddle": "C–H 1.92 Å", "log10_prefactor": 14.4}, {"step": "cyclo[C(CHCH2)CHCHCHCH]* → cyclo[C(CHCH)CHCHCHCH]* + H*", "times": "2", "rev-vdW-DF2": [0.7, 1.33, 0.7, 2.9, 4.5], "r²SCAN+rVV10": [0.77, 1.25, 1.6, 3.7, 5.1], "optB88-vdW": [0.63, 1.42, -0.3, 2.1, 3.8], "RPBE": [0.6, 1.48, -0.9, 1.6, 3.4], "bonds_at_the_saddle": "C–H 1.59 Å", "log10_prefactor": 14.6}, {"step": "cyclo[C(CHCH)CHCHCHCH]* → cyclo[C(CHC)CHCHCHCH]* + H*", "times": "2", "rev-vdW-DF2": [0.78, 1.01, 3.5, 5.1, 6.3], "r²SCAN+rVV10": [0.87, 1.06, 3.0, 4.7, 5.9], "optB88-vdW": [0.79, 1.07, 2.8, 4.6, 5.8], "RPBE": [0.91, 1.23, 1.1, 3.1, 4.5], "bonds_at_the_saddle": "C–H 1.82 Å", "log10_prefactor": 14.0}, {"step": "cyclo[C(CHC)CHCHCHCH]* → cyclo[C(CHC)CCHCHCH]* + H*", "times": "2", "rev-vdW-DF2": [0.42, 1.48, -2.3, 0.2, 2.0], "r²SCAN+rVV10": [0.62, 1.52, -2.7, -0.1, 1.8], "optB88-vdW": [0.33, 1.5, -2.5, 0.1, 1.9], "RPBE": [0.41, 1.41, -1.6, 0.9, 2.6], "bonds_at_the_saddle": "C–H 1.25 Å", "log10_prefactor": 13.3}, {"step": "cyclo[C(CHC)CCHCHCH]* → cyclo[CCCHCHCH]* + CHC*", "times": "2", "rev-vdW-DF2": [0.14, 1.32, -0.2, 2.2, 3.9], "r²SCAN+rVV10": [0.14, 1.21, 1.0, 3.2, 4.7], "optB88-vdW": [0.12, 1.36, -0.7, 1.8, 3.5], "RPBE": [0.11, 1.47, -1.8, 0.8, 2.7], "bonds_at_the_saddle": "C–C 2.10 Å", "log10_prefactor": 13.8}, {"step": "C2* + H* → CHC*", "rev-vdW-DF2": [-0.29, 0.4, 8.3, 9.1, 9.6], "r²SCAN+rVV10": [-0.27, 0.42, 8.1, 8.9, 9.4], "optB88-vdW": [-0.2, 0.44, 7.9, 8.7, 9.3], "RPBE": [-0.33, 0.47, 7.5, 8.4, 9.0], "bonds_at_the_saddle": "C–H 1.88 Å", "log10_prefactor": 12.5}, {"step": "CHC* + H* → CH2C*", "times": "3", "rev-vdW-DF2": [-0.17, 0.63, 5.9, 7.1, 7.9], "r²SCAN+rVV10": [-0.38, 0.65, 5.8, 7.0, 7.8], "optB88-vdW": [-0.09, 0.66, 5.7, 6.9, 7.8], "RPBE": [-0.11, 0.71, 5.2, 6.5, 7.4], "bonds_at_the_saddle": "C–H 1.82 Å", "log10_prefactor": 12.7}, {"step": "CH2C* + H* → CH2CH*", "times": "3", "rev-vdW-DF2": [-0.71, 0.26, 10.0, 10.5, 10.8], "r²SCAN+rVV10": [-0.78, 0.23, 10.4, 10.8, 11.1], "optB88-vdW": [-0.76, 0.31, 9.6, 10.1, 10.5], "RPBE": [-0.94, 0.33, 9.4, 10.0, 10.4], "bonds_at_the_saddle": "C–H 1.81 Å", "log10_prefactor": 12.8}, {"step": "CH2CH* + H* → C2H4*", "times": "3", "rev-vdW-DF2": [-0.57, 0.58, 5.7, 6.6, 7.4], "r²SCAN+rVV10": [-0.63, 0.4, 7.6, 8.2, 8.7], "optB88-vdW": [-0.5, 0.75, 3.9, 5.2, 6.1], "RPBE": [-0.48, 0.84, 2.9, 4.4, 5.4], "bonds_at_the_saddle": "C–H 1.49 Å", "log10_prefactor": 11.8}, {"step": "C2H4* → C2H4(g)", "times": "3", "rev-vdW-DF2": [0.94, 0.94, 6.8, 8.5, 9.7], "r²SCAN+rVV10": [0.81, 0.81, 8.2, 9.6, 10.6], "optB88-vdW": [1.02, 1.02, 6.0, 7.8, 9.1], "RPBE": [0.5, 0.5, 11.5, 12.4, 12.9], "log10_prefactor": 16.8}, {"step": "Al(s) → Al*", "reaction_energy_eV": {"rev-vdW-DF2": 0.77, "r²SCAN+rVV10": 1.05, "optB88-vdW": 0.68, "RPBE": 0.73}}, {"step": "Ru* → Ru(s)", "reaction_energy_eV": {"rev-vdW-DF2": -1.54, "r²SCAN+rVV10": -1.83, "optB88-vdW": -1.37, "RPBE": -1.11}}, {"step": "Ru(s) + Al* → RuAl(s)", "reaction_energy_eV": {"rev-vdW-DF2": -2.03, "r²SCAN+rVV10": -2.45, "optB88-vdW": -1.98, "RPBE": -2.0}}]}, {"dose": "AlH3(N(CH3)3)", "sum": "AlH3(N(CH3)3)(g) + 2 cyclo[CCCHCHCH]* → Al(s) + 23/18 EtCpH(g) + 1/18 N(CH3)3(g) + 17/18 CH3NCH2(g) + C2*", "steps": [{"step": "AlH3(N(CH3)3)(g) → AlH3(N(CH3)3)*", "rev-vdW-DF2": [-2.11, 0.0, 4.9, 4.9, 4.9], "r²SCAN+rVV10": [-2.33, 0.0, 4.9, 4.9, 4.9], "optB88-vdW": [-2.07, 0.0, 4.9, 4.9, 4.9], "RPBE": [-1.28, 0.0, 4.9, 4.9, 4.9]}, {"step": "AlH3(N(CH3)3)* → AlH3* + N(CH3)3*", "rev-vdW-DF2": [0.11, 0.75, 6.8, 8.1, 9.0], "r²SCAN+rVV10": [0.17, 0.89, 5.4, 6.9, 8.0], "optB88-vdW": [0.09, 0.74, 6.9, 8.2, 9.0], "RPBE": [0.17, 0.61, 8.3, 9.3, 10.0], "bonds_at_the_saddle": "Al–N 4.18 Å", "log10_prefactor": 14.7}, {"step": "N(CH3)3* → CH3N(CH2)CH3* + H*", "times": "17/18", "rev-vdW-DF2": [-0.06, 1.38, -0.6, 1.7, 3.3], "r²SCAN+rVV10": [0.17, 1.44, -1.1, 1.3, 3.0], "optB88-vdW": [-0.16, 1.45, -1.3, 1.1, 2.8], "RPBE": [-0.04, 1.52, -2.0, 0.5, 2.3], "bonds_at_the_saddle": "C–H 1.48 Å", "log10_prefactor": 13.9}, {"step": "CH3N(CH2)CH3* → CH3N(CH2)CH2* + H*", "times": "17/18", "rev-vdW-DF2": [0.14, 1.36, -0.4, 1.8, 3.4], "r²SCAN+rVV10": [0.37, 1.4, -0.9, 1.4, 3.0], "optB88-vdW": [0.04, 1.44, -1.3, 1.1, 2.8], "RPBE": [0.14, 1.47, -1.6, 0.8, 2.5], "bonds_at_the_saddle": "C–H 1.47 Å", "log10_prefactor": 13.7}, {"step": "CH3N(CH2)CH2* → CH3N(CH)CH2* + H*", "times": "17/18", "rev-vdW-DF2": [0.63, 1.22, 2.3, 4.3, 5.8], "r²SCAN+rVV10": [0.69, 1.32, 1.2, 3.4, 5.0], "optB88-vdW": [0.65, 1.22, 2.3, 4.3, 5.8], "RPBE": [0.77, 1.04, 4.2, 5.9, 7.1], "bonds_at_the_saddle": "C–H 1.67 Å", "log10_prefactor": 15.0}, {"step": "cyclo[CCCHCHCH]* → cyclo[CCCCHCH]* + H*", "times": "13/18", "rev-vdW-DF2": [1.35, 2.23, -8.5, -4.7, -1.9], "r²SCAN+rVV10": [1.64, 2.29, -9.2, -5.2, -2.4], "optB88-vdW": [1.27, 2.37, -10.1, -5.9, -3.0], "RPBE": [1.34, 2.21, -8.4, -4.6, -1.8], "bonds_at_the_saddle": "C–H 1.59 Å", "log10_prefactor": 14.9}, {"step": "N(CH3)3* → N(CH3)3(g)", "times": "1/18", "rev-vdW-DF2": [0.99, 0.99, 7.2, 8.8, 9.9], "r²SCAN+rVV10": [1.07, 1.07, 6.4, 8.1, 9.3], "optB88-vdW": [1.05, 1.05, 6.6, 8.3, 9.5], "RPBE": [0.17, 0.17, 13.0, 13.1, 13.1], "log10_prefactor": 17.5}, {"step": "CH3N(CH)CH2* → CH3NCH2* + CH*", "times": "17/18", "rev-vdW-DF2": [0.37, 1.01, 3.8, 5.6, 6.8], "r²SCAN+rVV10": [0.53, 1.13, 2.6, 4.6, 6.0], "optB88-vdW": [0.29, 0.95, 4.5, 6.2, 7.3], "RPBE": [0.16, 0.96, 4.4, 6.1, 7.3], "bonds_at_the_saddle": "C–N 2.36 Å", "log10_prefactor": 14.5}, {"step": "cyclo[CCCCHCH]* → CCHCHCC*", "times": "13/18", "rev-vdW-DF2": [0.52, 1.53, -2.3, 0.4, 2.4], "r²SCAN+rVV10": [0.55, 1.47, -1.6, 1.0, 2.9], "optB88-vdW": [0.52, 1.62, -3.3, -0.4, 1.7], "RPBE": [0.66, 1.66, -3.7, -0.7, 1.4], "bonds_at_the_saddle": "C–C 2.24 Å", "log10_prefactor": 13.9}, {"step": "CCHCHCC* → CHCHC* + C2*", "times": "13/18", "rev-vdW-DF2": [0.59, 1.06, 2.8, 4.7, 6.1], "r²SCAN+rVV10": [0.52, 1.0, 3.4, 5.2, 6.5], "optB88-vdW": [0.49, 0.99, 3.6, 5.4, 6.6], "RPBE": [0.46, 1.04, 3.0, 4.9, 6.2], "bonds_at_the_saddle": "C–C 2.45 Å", "log10_prefactor": 14.0}, {"step": "AlH3* → AlH2* + H*", "rev-vdW-DF2": [0.36, 0.83, 4.9, 6.3, 7.3], "r²SCAN+rVV10": [0.65, 1.09, 2.2, 4.1, 5.5], "optB88-vdW": [0.33, 0.84, 4.8, 6.3, 7.3], "RPBE": [0.28, 0.8, 5.2, 6.6, 7.6], "bonds_at_the_saddle": "Al–H 3.27 Å", "log10_prefactor": 13.6}, {"step": "CH3NCH2* → CH3NCH2(g)", "times": "17/18", "rev-vdW-DF2": [1.63, 1.63, 1.0, 3.9, 5.9], "r²SCAN+rVV10": [1.56, 1.56, 1.7, 4.5, 6.4], "optB88-vdW": [1.72, 1.72, 0.0, 3.1, 5.2], "RPBE": [0.91, 0.91, 8.7, 10.2, 11.3], "log10_prefactor": 18.2}, {"step": "CHCHC* → CHC* + CH*", "times": "13/18", "rev-vdW-DF2": [1.02, 1.71, -3.6, -0.6, 1.6], "r²SCAN+rVV10": [1.02, 1.67, -3.2, -0.2, 1.9], "optB88-vdW": [1.08, 1.86, -5.2, -1.9, 0.4], "RPBE": [1.0, 1.83, -4.8, -1.6, 0.7], "bonds_at_the_saddle": "C–C 2.24 Å", "log10_prefactor": 14.5}, {"step": "AlH2* → AlH* + H*", "rev-vdW-DF2": [0.51, 0.82, 4.4, 5.9, 7.0], "r²SCAN+rVV10": [0.71, 1.06, 1.9, 3.8, 5.2], "optB88-vdW": [0.47, 0.75, 5.2, 6.6, 7.5], "RPBE": [0.43, 0.86, 4.0, 5.6, 6.7], "bonds_at_the_saddle": "Al–H 3.61 Å", "log10_prefactor": 13.1}, {"step": "AlH* → Al* + H*", "rev-vdW-DF2": [0.35, 0.68, 5.4, 6.7, 7.6], "r²SCAN+rVV10": [0.51, 0.93, 2.8, 4.5, 5.8], "optB88-vdW": [0.31, 0.61, 6.2, 7.3, 8.1], "RPBE": [0.26, 0.7, 5.2, 6.6, 7.5], "bonds_at_the_saddle": "Al–H 3.46 Å", "log10_prefactor": 12.7}, {"step": "CH* → C* + H*", "times": "5/6", "rev-vdW-DF2": [0.53, 1.45, -1.7, 0.8, 2.7], "r²SCAN+rVV10": [0.76, 1.45, -1.7, 0.9, 2.7], "optB88-vdW": [0.42, 1.48, -2.0, 0.6, 2.5], "RPBE": [0.43, 1.62, -3.5, -0.6, 1.4], "bonds_at_the_saddle": "C–H 1.67 Å", "log10_prefactor": 13.6}, {"step": "CH* + C* → CHC*", "times": "5/6", "rev-vdW-DF2": [-0.9, 0.83, 3.8, 5.3, 6.4], "r²SCAN+rVV10": [-0.99, 0.82, 3.8, 5.4, 6.5], "optB88-vdW": [-0.88, 0.86, 3.4, 5.1, 6.2], "RPBE": [-0.83, 0.97, 2.3, 4.1, 5.4], "bonds_at_the_saddle": "C–C 2.32 Å", "log10_prefactor": 12.6}, {"step": "cyclo[CCCHCHCH]* + CHC* → cyclo[C(CHC)CCHCHCH]*", "times": "23/18", "rev-vdW-DF2": [-0.14, 1.17, 0.4, 2.6, 4.1], "r²SCAN+rVV10": [-0.14, 1.07, 1.5, 3.5, 4.9], "optB88-vdW": [-0.12, 1.24, -0.3, 2.0, 3.6], "RPBE": [-0.11, 1.37, -1.7, 0.9, 2.7], "bonds_at_the_saddle": "C–C 2.10 Å", "log10_prefactor": 12.9}, {"step": "CHC* → C2* + H*", "times": "5/18", "rev-vdW-DF2": [0.29, 0.69, 6.6, 7.7, 8.4], "r²SCAN+rVV10": [0.27, 0.68, 6.6, 7.7, 8.5], "optB88-vdW": [0.2, 0.64, 7.1, 8.1, 8.8], "RPBE": [0.33, 0.81, 5.3, 6.6, 7.5], "bonds_at_the_saddle": "C–H 1.88 Å", "log10_prefactor": 13.7}, {"step": "cyclo[C(CHC)CCHCHCH]* + H* → cyclo[C(CHC)CHCHCHCH]*", "times": "23/18", "rev-vdW-DF2": [-0.42, 1.06, 1.2, 3.2, 4.6], "r²SCAN+rVV10": [-0.62, 0.9, 2.8, 4.5, 5.7], "optB88-vdW": [-0.33, 1.17, -0.1, 2.1, 3.7], "RPBE": [-0.41, 1.0, 1.8, 3.7, 5.0], "bonds_at_the_saddle": "C–H 1.25 Å", "log10_prefactor": 12.5}, {"step": "cyclo[C(CHC)CHCHCHCH]* + H* → cyclo[C(CHCH)CHCHCHCH]*", "times": "23/18", "rev-vdW-DF2": [-0.78, 0.22, 10.6, 10.9, 11.2], "r²SCAN+rVV10": [-0.87, 0.19, 10.9, 11.2, 11.4], "optB88-vdW": [-0.79, 0.28, 10.0, 10.4, 10.8], "RPBE": [-0.91, 0.33, 9.4, 10.0, 10.4], "bonds_at_the_saddle": "C–H 1.82 Å", "log10_prefactor": 12.9}, {"step": "cyclo[C(CHCH)CHCHCHCH]* + H* → cyclo[C(CHCH2)CHCHCHCH]*", "times": "23/18", "rev-vdW-DF2": [-0.7, 0.63, 6.4, 7.5, 8.3], "r²SCAN+rVV10": [-0.77, 0.48, 8.1, 8.9, 9.4], "optB88-vdW": [-0.63, 0.79, 4.8, 6.1, 7.1], "RPBE": [-0.6, 0.87, 3.9, 5.4, 6.5], "bonds_at_the_saddle": "C–H 1.59 Å", "log10_prefactor": 13.1}, {"step": "cyclo[C(CHCH2)CHCHCHCH]* + H* → cyclo[C(CHCH3)CHCHCHCH]*", "times": "23/18", "rev-vdW-DF2": [-0.49, 0.82, 4.8, 6.4, 7.5], "r²SCAN+rVV10": [-0.76, 0.69, 6.2, 7.5, 8.5], "optB88-vdW": [-0.41, 0.87, 4.3, 6.0, 7.2], "RPBE": [-0.48, 0.81, 4.9, 6.5, 7.6], "bonds_at_the_saddle": "C–H 1.92 Å", "log10_prefactor": 13.6}, {"step": "cyclo[C(CHCH3)CHCHCHCH]* + H* → (EtCp)*", "times": "23/18", "rev-vdW-DF2": [0.32, 1.32, -0.5, 1.9, 3.6], "r²SCAN+rVV10": [0.14, 1.17, 1.1, 3.2, 4.7], "optB88-vdW": [0.37, 1.45, -1.9, 0.8, 2.6], "RPBE": [0.14, 1.42, -1.5, 1.0, 2.9], "bonds_at_the_saddle": "C–H 1.58 Å", "log10_prefactor": 13.5}, {"step": "(EtCp)* + H* → EtCpH*", "times": "23/18", "rev-vdW-DF2": [0.05, 0.67, 5.1, 6.3, 7.2], "r²SCAN+rVV10": [0.01, 0.69, 5.0, 6.2, 7.1], "optB88-vdW": [0.1, 0.69, 5.0, 6.2, 7.1], "RPBE": [0.2, 0.73, 4.5, 5.8, 6.7], "bonds_at_the_saddle": "C–H 1.69 Å", "log10_prefactor": 12.3}, {"step": "EtCpH* → EtCpH(g)", "times": "23/18", "rev-vdW-DF2": [1.49, 1.49, 3.0, 5.7, 7.6], "r²SCAN+rVV10": [1.37, 1.37, 4.2, 6.7, 8.5], "optB88-vdW": [1.57, 1.57, 2.1, 4.9, 6.9], "RPBE": [0.3, 0.3, 13.0, 13.1, 13.1], "log10_prefactor": 18.8}, {"step": "Al* → Al(s)", "reaction_energy_eV": {"rev-vdW-DF2": -0.77, "r²SCAN+rVV10": -1.05, "optB88-vdW": -0.68, "RPBE": -0.73}}]}]}, "competing_reactions": {"fastest_steps_of_each_reactant_and_ligand": {"Ru(EtCp)2*": [{"step": "Ru(EtCp)2* → Ru(EtCp)2(g)", "rev-vdW-DF2": [0.75, 0.75, 10.1, 11.3, 12.2], "r²SCAN+rVV10": [0.79, 0.79, 9.7, 11.0, 11.8], "optB88-vdW": [0.88, 0.88, 8.7, 10.2, 11.2], "RPBE": [-0.29, 0.0, 13.0, 13.1, 13.1], "log10_prefactor": 17.9}, {"step": "Ru(EtCp)2* → Ru(cyclo[C(CHCH3)CHCHCHCH])(EtCp)* + H*", "values": "as above"}, {"step": "Ru(EtCp)2* + H* → Ru(EtCp)* + EtCpH*", "note": "Its top isn't a converged saddle, but is held where a learned potential's was.", "rev-vdW-DF2": [-1.8, -10.3, -6.3, -3.5], "r²SCAN+rVV10": [-1.56, 2.4, -11.6, -7.4, -4.5], "optB88-vdW": [-1.84, 2.31, -10.6, -6.6, -3.8], "RPBE": [-1.22, 2.72, -15.0, -10.2, -6.9], "log10_prefactor": 13.7}], "AlH3(N(CH3)3)*": [{"step": "AlH3(N(CH3)3)* → AlH3* + N(CH3)3*", "values": "as above"}, {"step": "AlH3(N(CH3)3)* → AlH2(N(CH3)3)* + H*", "rev-vdW-DF2": [0.66, 0.88, 4.6, 6.1, 7.2], "r²SCAN+rVV10": [0.79, 1.01, 3.2, 5.0, 6.2], "optB88-vdW": [0.63, 0.86, 4.7, 6.3, 7.3], "RPBE": [0.59, 0.84, 5.0, 6.5, 7.5], "bonds_at_the_saddle": "Al–H 3.76 Å", "log10_prefactor": 13.9}, {"step": "AlH3(N(CH3)3)* → AlH3(N(CH3)3)(g)", "rev-vdW-DF2": [2.11, 2.11, -3.4, 0.4, 3.0], "r²SCAN+rVV10": [2.33, 2.33, -5.8, -1.6, 1.3], "optB88-vdW": [2.07, 2.07, -3.0, 0.7, 3.2], "RPBE": [1.28, 1.28, 5.4, 7.7, 9.2], "log10_prefactor": 18.9}], "(EtCp)*": [{"step": "(EtCp)* → cyclo[C(CHCH3)CHCHCHCH]* + H*", "rev-vdW-DF2": [-0.32, 1.01, 3.4, 4.9, 6.0], "r²SCAN+rVV10": [-0.14, 1.04, 3.0, 4.6, 5.8], "optB88-vdW": [-0.37, 1.08, 2.5, 4.2, 5.4], "RPBE": [-0.14, 1.28, 0.4, 2.5, 4.0], "bonds_at_the_saddle": "C–H 1.58 Å", "log10_prefactor": 13.8}], "N(CH3)3*": [{"step": "N(CH3)3* → N(CH3)3(g)", "values": "as above"}, {"step": "N(CH3)3* → CH3N(CH2)CH3* + H*", "values": "as above"}]}, "the_precursor_alone": {"about": "One dose and purge of the precursor on the clean face at 400 °C, in rev-vdW-DF2's simulation.", "gases_given_off_less_taken_up_per_nm2": {"H2(g)": 0.024, "C2H2(g)": 0.007, "Ru(EtCp)2(g)": -0.0055}, "left_on_each_nm2": {}, "one_of_its_routes": "Ru(EtCp)2(g) → Ru(s) + 2 cyclo[CCCHCHCH]* + 2 C2H2(g) + 4 H2(g)", "steps": [{"step": "Ru(EtCp)2(g) → Ru(EtCp)2*", "values": "as above"}, {"step": "Ru(EtCp)2* → Ru(cyclo[C(CHCH3)CHCHCHCH])(EtCp)* + H*", "values": "as above"}, {"step": "Ru(cyclo[C(CHCH3)CHCHCHCH])(EtCp)* → Ru(EtCp)* + cyclo[C(CHCH3)CHCHCHCH]*", "values": "as above"}, {"step": "Ru(EtCp)* → Ru(cyclo[C(CHCH3)CHCHCHCH])* + H*", "values": "as above"}, {"step": "Ru(cyclo[C(CHCH3)CHCHCHCH])* → Ru* + cyclo[C(CHCH3)CHCHCHCH]*", "values": "as above"}, {"step": "cyclo[C(CHCH3)CHCHCHCH]* → cyclo[C(CHCH2)CHCHCHCH]* + H*", "times": "2", "values": "as above"}, {"step": "cyclo[C(CHCH2)CHCHCHCH]* → cyclo[C(CHCH)CHCHCHCH]* + H*", "times": "2", "values": "as above"}, {"step": "cyclo[C(CHCH)CHCHCHCH]* → cyclo[C(CHC)CHCHCHCH]* + H*", "times": "2", "values": "as above"}, {"step": "cyclo[C(CHC)CHCHCHCH]* → cyclo[C(CHC)CCHCHCH]* + H*", "times": "2", "values": "as above"}, {"step": "cyclo[C(CHC)CCHCHCH]* → cyclo[CCCHCHCH]* + CHC*", "times": "2", "values": "as above"}, {"step": "CHC* + H* → C2H2*", "times": "2", "rev-vdW-DF2": [-0.5, 0.52, 7.7, 8.7, 9.4], "r²SCAN+rVV10": [-0.53, 0.35, 9.5, 10.1, 10.6], "optB88-vdW": [-0.55, 0.61, 6.7, 7.8, 8.6], "RPBE": [-0.64, 0.63, 6.5, 7.7, 8.5], "bonds_at_the_saddle": "C–H 1.79 Å", "log10_prefactor": 13.2}, {"step": "C2H2* → C2H2(g)", "times": "2", "rev-vdW-DF2": [1.75, 1.75, -1.6, 1.5, 3.7], "r²SCAN+rVV10": [1.64, 1.64, -0.4, 2.5, 4.6], "optB88-vdW": [1.84, 1.84, -2.5, 0.8, 3.1], "RPBE": [1.39, 1.39, 2.2, 4.7, 6.4], "log10_prefactor": 17.0}, {"step": "2 H* → H2*", "times": "4", "rev-vdW-DF2": [0.34, 1.19, 0.7, 2.8, 4.3], "r²SCAN+rVV10": [0.15, 1.0, 2.8, 4.5, 5.8], "optB88-vdW": [0.44, 1.35, -1.0, 1.4, 3.2], "RPBE": [0.33, 1.31, -0.6, 1.8, 3.5], "bonds_at_the_saddle": "H–H 1.11 Å", "log10_prefactor": 13.3}, {"step": "H2* → H2(g)", "times": "4", "rev-vdW-DF2": [0.05, 0.05, 11.7, 11.7, 11.6], "r²SCAN+rVV10": [0.04, 0.04, 11.8, 11.7, 11.6], "optB88-vdW": [0.06, 0.06, 11.6, 11.6, 11.5], "RPBE": [-0.01, 0.0, 12.3, 12.1, 12.0], "log10_prefactor": 12.1}, {"step": "Ru* → Ru(s)", "values": "as above"}]}, "by_thermodynamics": {"about": "Each reactant's most favourable overall reaction by itself or with the film, whatever its rate, among the calculated solids and this network's gases, by rev-vdW-DF2's free energy at 300 °C.", "Ru(EtCp)2": {"reaction": "Ru(EtCp)2(g) → Ru(s) + 19/2 C(s) + 9/2 CH4(g)", "electronic energy, and free energy at 200, 300 and 400 °C with each gas at 1 bar, in eV": {"rev-vdW-DF2": [-4.77, -7.06, -7.48, -7.89], "r²SCAN+rVV10": [-4.83, -7.13, -7.55, -7.95], "optB88-vdW": [-4.96, -7.26, -7.68, -8.08], "RPBE": [-3.83, -6.12, -6.54, -6.95]}, "agreement": "The functionals agree on the sign at 300 °C, where they differ by up to 1.14 eV, or 16% of its mean size."}, "AlH3(N(CH3)3)": {"reaction": "AlH3(N(CH3)3)(g) → AlN(s) + 3 CH4(g)", "electronic energy, and free energy at 200, 300 and 400 °C with each gas at 1 bar, in eV": {"rev-vdW-DF2": [-4.87, -5.97, -6.21, -6.44], "r²SCAN+rVV10": [-5.29, -6.39, -6.63, -6.86], "optB88-vdW": [-4.94, -6.04, -6.27, -6.5], "RPBE": [-4.98, -6.09, -6.32, -6.55]}, "agreement": "The functionals agree on the sign at 300 °C, where they differ by up to 0.42 eV, or 7% of its mean size."}}, "decomposition_in_the_gas": {"method": "Single points in Gaussian bases in our DFT code, on PBE0-D3(BJ) structures, for the single steps that a search with the learned potential OrbMol-v2 found likeliest. Saddles have transition-state theory's rates, and bonds that break without one a ceiling, from rejoining at every collision. The rates are for 10 Pa of the vapour in 100 Pa of N2, and are forward ones alone, so less is lost where the products rejoin. Surfaces, chains and routes of several steps aren't counted, and can be far faster. Against 5 measured rates of silanes' and aluminium alkyls' eliminations at high pressure, the rates were off by a mean factor of 18.1 in ωB97M-V, 19.8 in PBE0-D3(BJ) and 86.0 in r²SCAN-D4. As free-energy barriers, in ωB97M-V, 8 differences between them of over 0.2 eV (0.68 on average) were 29% off, and 100% had the right sign. So ωB97M-V missed our pass mark (tenfold, with differences under 50% off and 85% right in sign). No transition metal's rate was checked, nor the slowing at low pressure. These rates aren't in the simulation.", "Ru(EtCp)2": {"fastest_at_400_°C": "Ru(EtCp)2 → Ru(cyclo[C(CH2)CHCHCHCH])(EtCp) + CH3", "log10 of a ceiling on the calculated channels' forward rate per second at 200, 300 and 400 °C": {"ωB97M-V": [-18.3, -11.7, -7.0], "PBE0-D3(BJ)": [-16.8, -10.4, -5.9], "r²SCAN-D4": [-13.3, -7.5, -3.5], "ωB97M(2)": [-18.6, -11.9, -7.2], "CCSD(T)": [-17.8, -11.2, -6.6]}}, "AlH3(N(CH3)3)": {"fastest_at_400_°C": "AlH3(N(CH3)3) → AlH3 + N(CH3)3", "log10 of a ceiling on the calculated channels' forward rate per second at 200, 300 and 400 °C": {"ωB97M-V": [2.3, 4.2, 5.3], "PBE0-D3(BJ)": [2.3, 4.2, 5.3], "r²SCAN-D4": [2.0, 4.1, 5.2], "ωB97M(2)": [2.2, 4.2, 5.3], "CCSD(T)": [2.1, 4.1, 5.3]}}}}, "simulated_growth": {"about": "Simulated every 25 °C. Growth is the metal's atoms a nm² in the last cycle, and counts from 0.15. It's unlimited, as in chemical vapour deposition, if it's over 30 or if a dose of the precursor by itself still deposits over a quarter as much after 200 to 1,900 s of it, on the shared steps, which lack any traps or routes that this cycle's add. That deposit may then still be changing, by tenfold or more. What one reactant deposits otherwise is named at about that share, and etching is a net loss of the metal. Such rates assume an endless supply of gas. Self-limited growth needn't be saturated, since the cycle may clear the residues that stop a reactant by itself. A window is where growth is self-limited, the metal's share of the deposit is within 9 at.% of the film's, the precursor doesn't go on depositing with its residues, and no foreign solid is named. One is named only if it's favoured at the end of every dose (in unlimited growth, of the precursor's), among the elements and the incomplete set of compounds, nearly all binary, that were calculated. The face also has to hold over one atom a nm² of each of its foreign elements, even if only in whole ligands, so a solid may be favoured within a window too. Of several, the one that gains most for each of its atoms is named, though another may be more stable. All four functionals put every checked deposition from a halide, a carbonyl or RuO4 too far uphill, by about half of its enthalpy's mean size, so a lack of growth, or etching, may be false even where they agree.", "doubt": "Its outcome depends on steps whose tops weren't found. The precursor's carbon has no sink in the model's main runs, so any that stays shuts the face, and limits the growth by assumption. A lack of deposition by the precursor alone, or a window's upper end, is therefore no sign that it's stable. In the other limit, if its carbon can also become graphite with no barrier, which may be too easy, the precursor alone still stops up to 650 °C in rev-vdW-DF2. Other residues, or fragments that don't reach bare C, can still shut the face, so that is no sign of stability either.", "rev-vdW-DF2": {"outcomes": {"50 to 125 °C": "no growth of RuAl", "150 °C": "no growth of RuAl; the co-reactant by itself, from the clean face, goes on depositing its own metal", "175 to 325 °C": "the cycles deposit an excess of the co-reactant's metal; the co-reactant by itself, from the clean face, goes on depositing its own metal", "350 to 500 °C": "the cycles deposit an excess of the co-reactant's metal, with solid Al4C3 favoured; the co-reactant by itself, from the clean face, goes on depositing its own metal", "525 to 650 °C": "the cycles deposit an excess of the co-reactant's metal; the co-reactant by itself, from the clean face, goes on depositing its own metal"}, "°C": [100, 150, 200, 250, 300, 350, 400], "Ru in a cycle": [0, 0, 0, 0, 0, 0, 0], "Al in a cycle": [0.0068, 0.44, 14, 230, 2600, 21000, 120000], "Ru from the precursor alone, with no sink for its carbon": [0, 0, 0, 0, 0, 0, 0], "Ru from the precursor alone, if its residues can form solids, and its carbon graphite, with no barrier": [0, 0, 0, 0, 0, 0, 0], "atoms from AlH3(N(CH3)3) alone, in one dose after a long exposure of the clean face": [0.0068, 0.37, 12, 230, 2600, 21000, 120000], "still_changing_in_the_last_cycle": "125 °C", "C left in broken ligands by its first dose": [0, 0, 0.0052, 0.012, 0.024, 0.041, 0.061], "at_150_°C_where_the_cycles_give_no_growth": {"left_on_each_nm2": {"Al*": 7.1, "H*": 5.6, "AlH3*": 5.4}, "most_limiting_step": "Ru(cyclo[C(CHCH3)CHCHCHCH])* → Ru* + cyclo[C(CHCH3)CHCHCHCH]*, in the dose and purge of AlH3(N(CH3)3). Its barrier on the bare face is 1.15 eV. Made ten times faster both ways, it raises the growth a few cycles later from 7.6e-07 to 6.5e-06, the most of 23 tried that pile up no residue. Over the last 20 of 200 more cycles the mean growth is 1.6e-05 with that haste, and 1.9e-06 without. It makes a bare adatom, which real growth may not need."}}, "r²SCAN+rVV10": {"outcomes": {"50 to 200 °C": "no growth of RuAl", "225 °C": "no growth of RuAl; the co-reactant by itself, from the clean face, goes on depositing its own metal", "250 to 350 °C": "the cycles deposit an excess of the co-reactant's metal; the co-reactant by itself, from the clean face, goes on depositing its own metal", "375 to 525 °C": "the cycles deposit an excess of the co-reactant's metal, with solid Al4C3 favoured; the co-reactant by itself, from the clean face, goes on depositing its own metal", "550 to 650 °C": "the cycles deposit an excess of the co-reactant's metal; the co-reactant by itself, from the clean face, goes on depositing its own metal"}, "°C": [100, 150, 200, 250, 300, 350, 400], "Ru in a cycle": [0, 0, 0, 0, 0, 0, 0], "Al in a cycle": [0, 0, 0.036, 1.2, 20, 180, 1600], "Ru from the precursor alone, with no sink for its carbon": [0, 0, 0, 0, 0, 0, 0], "Ru from the precursor alone, if its residues can form solids, and its carbon graphite, with no barrier": [0, 0, 0, 0, 0, 0, 0], "atoms from AlH3(N(CH3)3) alone, in one dose after a long exposure of the clean face": [0, 0, 0.026, 0.91, 18, 180, 1600], "still_changing_in_the_last_cycle": "225 °C", "C left in broken ligands by its first dose": [0, 0, 0, 0.0074, 0.023, 0.042, 0.064], "at_225_°C_where_the_cycles_give_no_growth": {"left_on_each_nm2": {"AlH3*": 5.4, "Al*": 5.0, "H*": 0.69, "cyclo[C(CHCH3)CHCHCHCH]*": 0.051}, "most_limiting_step": "The face is still slowly filling with C, of which the doses remove less than they bring."}}, "optB88-vdW": {"outcomes": {"50 to 150 °C": "no growth of RuAl", "175 °C": "the cycles deposit an excess of the co-reactant's metal; the co-reactant by itself, from the clean face, goes on depositing its own metal", "200 to 250 °C": "the cycles deposit an excess of the co-reactant's metal, with solid Al4C3 favoured; the co-reactant by itself, from the clean face, goes on depositing its own metal", "275 to 350 °C": "the cycles deposit an excess of the co-reactant's metal; the co-reactant by itself, from the clean face, goes on depositing its own metal", "375 to 525 °C": "the cycles deposit an excess of the co-reactant's metal, with solid Al4C3 favoured; the co-reactant by itself, from the clean face, goes on depositing its own metal", "550 to 650 °C": "the cycles deposit an excess of the co-reactant's metal; the co-reactant by itself, from the clean face, goes on depositing its own metal"}, "°C": [100, 150, 200, 250, 300, 350, 400], "Ru in a cycle": [0, 0, 0, 0, 0, 0.0063, 0], "Al in a cycle": [0.0069, 0.1, 6.5, 110, 1300, 11000, 66000], "Ru from the precursor alone, with no sink for its carbon": [0, 0, 0, 0, 0, 0, 0], "Ru from the precursor alone, if its residues can form solids, and its carbon graphite, with no barrier": [0, 0, 0, 0, 0, 0, 0], "atoms from AlH3(N(CH3)3) alone, in one dose after a long exposure of the clean face": [0.008, 0.15, 5.8, 110, 1300, 11000, 66000], "still_changing_in_the_last_cycle": "150 °C", "C left in broken ligands by its first dose": [0, 0.0071, 0.016, 0.034, 0.063, 0.1, 0.13], "at_150_°C_where_the_cycles_give_no_growth": {"left_on_each_nm2": {"H*": 11, "Al*": 5.5, "AlH3*": 5.4}, "most_limiting_step": "The face is still slowly filling with C, of which the doses remove less than they bring."}}, "RPBE": {"outcomes": {"50 to 150 °C": "no growth of RuAl", "175 to 650 °C": "the cycles deposit an excess of the co-reactant's metal; the co-reactant by itself, from the clean face, goes on depositing its own metal"}, "°C": [100, 150, 200, 250, 300, 350, 400], "Ru in a cycle": [0, 0, 0, 0, 0, 0, 0], "Al in a cycle": [0, 0.11, 6.7, 120, 1400, 10000, 51000], "Ru from the precursor alone, with no sink for its carbon": [0, 0, 0, 0, 0, 0, 0], "Ru from the precursor alone, if its residues can form solids, and its carbon graphite, with no barrier": [0, 0, 0, 0, 0, 0, 0], "atoms from AlH3(N(CH3)3) alone, in one dose after a long exposure of the clean face": [0, 0.15, 6.0, 120, 1400, 10000, 51000], "still_changing_in_the_last_cycle": "150 °C", "C left in broken ligands by its first dose": [0, 0, 0, 0, 0, 0, 0], "at_150_°C_where_the_cycles_give_no_growth": {"left_on_each_nm2": {"AlH3*": 5.4, "H*": 5.1, "Al*": 3.6}}}, "rev-vdW-DF2, if every adsorbate crowds every other": {"50 to 150 °C": "no growth of RuAl", "175 °C": "no growth of RuAl; the co-reactant by itself, from the clean face, goes on depositing its own metal", "200 to 650 °C": "the cycles deposit an excess of the co-reactant's metal; the co-reactant by itself, from the clean face, goes on depositing its own metal"}}, "one_simulated_cycle": {"about": "Cycle 100 of rev-vdW-DF2's simulation at 400 °C, on each nm². Only the largest amounts are given.", "doses": [{"dose": "Ru(EtCp)2", "gases_given_off_less_taken_up": {"H2(g)": 0.0081}, "left_after_its_purge": {"Al*": 8.5, "cyclo[CCCHCHCH]*": 0.55}, "change_in_solids": {"Al(s)": 0.047}}, {"dose": "AlH3(N(CH3)3)", "gases_given_off_less_taken_up": {"AlH3(N(CH3)3)(g)": -430000, "N(CH3)3(g)": 430000, "AlH3(g)": 300000, "H2(g)": 190000, "CH4(g)": 0.07, "CH3NCH2(g)": 0.066}, "left_after_its_purge": {"Al*": 8.6, "cyclo[CCCHCHCH]*": 0.55}, "change_in_solids": {"Al(s)": 120000}}], "atoms_still_piling_up_in_each_cycle": {"C": 0.015, "H": 0.0092}}, "simulated_window_up_to_400_°C": {"rev-vdW-DF2": "none", "r²SCAN+rVV10": "none", "optB88-vdW": "none", "RPBE": "none", "agreement": "No functional has one.", "rev-vdW-DF2, if every adsorbate crowds every other": "none", "rev-vdW-DF2, if the steps whose tops weren't found have no barrier": "none"}}